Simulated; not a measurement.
{"film": "amorphous Al₂O₃", "guest": "Sn", "charge": "+2", "method": "Plane-wave PAW DFT in our DFT code, at Γ, in fixed periodic cells with one added atom of the guest. Many starts were proposed by a learned potential, and r²SCAN found every structure here, with a cutoff of 330 eV, coarse grids and a held total spin. Energies are single points at those structures, with a free spin and the program's search for lower electronic states, in r²SCAN, r²SCAN+rVV10 and PBEsol at 570 eV, and in HSE06 and DD-PBE0 at 510 eV. (The cutoffs are smooth, and the program's warnings quote their upper ends, 10% higher.) Another method may prefer another site, spin or path than r²SCAN's. DD-PBE0 is PBE0 with 1/ε∞ of exact exchange, here 0.36. A full shell with a wide gap was tested for a magnetic state only in r²SCAN. There is no spin–orbit coupling, and no thermal or zero-point term. A cell's highest filled and lowest empty Kohn–Sham levels are given where they lie at the guest, shifted for its images, which can put them outside the gap.", "cells": "The film is modelled by 6 periodic cells, with no surface, which were chosen from 8 for a low energy and a wide gap. First the learned potential PET-MAD-S 1.6 quenched them from the melt at a median rate of about 60 K/ps, with springs to keep hot anions from pairing. r²SCAN, in an earlier build of our DFT code, then aged each by keeping whichever of over 100 local disturbances lowered it, and r²SCAN+rVV10 relaxed it to zero stress. This record uses 4 of them.", "check_against_measurements": "This film and charge haven't been checked. In the method's main check, which it missed, singly charged ions' barriers in SiO₂ and As₂Se₃ were about a quarter too low. Six looser comparisons were from 56% too low to 31% too high, and four disputed or doubtful measurements were missed by factors of 2 to 9.", "known_errors": "Cells' barriers scatter by a median 21% of their mean. A missed chain leaves a barrier too high, and a missed site too low. Searched twice as hard from another seed, 11 barriers under 2.8 eV moved by a mean of 7% (37% at worst). Higher ones are usually too high: 11 moved by a mean of 12% (39% at worst), mostly downwards. The RPA, at r²SCAN's structures, differed from 113 full shells' barriers by a mean of 4%, and VASP's r²SCAN from 14 barriers by 1%. In cells four times as large, 9 barriers at charge +1 moved by a mean of 1.4%, and 3 other saddles weren't found again. Real films have rarer and deeper traps, and other defects, than a few small cells do.", "film_alone": {"atoms_in_a_cell": {"Al": 44, "O": 66}, "density_g_per_cm3": 3.18, "r²SCAN_permittivity_at_Γ_as_a_median_of_three_cells": {"static": 7.99, "optical": 2.79}, "gap_at_Γ_eV": {"r²SCAN": 4.46, "r²SCAN+rVV10": 4.38, "PBEsol": 3.7, "HSE06": 5.53, "DD-PBE0": 7.41}}, "definitions": "A cell's barrier is the highest top on the lowest chain of hops found that takes the guest from its lowest site to a site at least 10 Å away, and counts from the lowest site. The search, in r²SCAN, pulled the guest from the low sites in many directions, ran elastic bands between some of them, converged the saddles that mattered, and relaxed to both sides of each. The other methods were run only at the first site and r²SCAN's one or two highest tops, so they can miss their own highest. It's that atom's own barrier, with no field and no other defect. The charge is the whole cell's, and the barrier has no correction for its images. The film's strain energy is that of its atoms as they stand, with the guest taken away, over the untouched film. Its lasting change compares the last site with the first, each emptied and relaxed. Two of the film's atoms count as bonded up to 0.33 Å over their covalent radii's sum, unless both are Si, Ge, B or P and they share two or more N, O or C neighbours. A bond is listed as broken or made only if their distance also changes by over 0.5 Å, and a metal's contacts with metals, Si or Ge aren't listed.", "this_charge's_mean_energy_over_the_stablest_at_mid-gap_eV": {"r²SCAN": 0.0, "HSE06": 0.0}, "methods_spread_percent_of_r²SCAN's": 10, "methods_agree_on_the_cells'_order": false, "rates": {"about": "log₁₀ of the rate a second of such a move, from each method's mean barrier, with an assumed prefactor of 10¹³ a second, no field, and the film and the charge unchanged. An error of 0.2 eV is 1.5 powers of ten at 400 °C.", "100 °C": {"r²SCAN": -47.4, "r²SCAN+rVV10": -47.2, "PBEsol": -42.5, "HSE06": -47.0, "DD-PBE0": -48.6, "r²SCAN's_slowest_and_fastest_cells": [-51.3, -44.5]}, "400 °C": {"r²SCAN": -20.5, "r²SCAN+rVV10": -20.4, "PBEsol": -17.8, "HSE06": -20.2, "DD-PBE0": -21.1, "r²SCAN's_slowest_and_fastest_cells": [-22.6, -18.9]}}, "by_cell": {"cell 1": {"search": "7 paths that a learned potential proposed, 464 pulls and 18 bands met 138 sites and 51 converged saddles, in 17,348 force calls, of which the last 4,956 gained little or nothing.", "r²SCAN": {"lowest_site": {"film's_bonds_changed": {"broken": {"Al–O": 8}, "made": {"Al–O": 6}}, "neighbours_Å": "O 2.08, O 2.18, O 2.27", "guest's_Bader_charge_e": 1.41, "cell's_moment_μB": 0, "highest_filled_level": {"over_the_film's_valence_edge_eV": 0.02, "share_on_the_guest": 0.37}, "film's_strain_energy_eV": 3.51}, "highest_top": {"distance_from_the_lowest_site_Å": 9.5, "film's_bonds_changed_since_then": {"broken": {"Al–O": 6}, "made": {"Al–O": 7}}, "neighbours_Å": "O 2.10, O 2.22, O 2.23, O 2.33", "guest's_Bader_charge_e": 1.43, "cell's_moment_μB": 0, "highest_filled_level": {"over_the_film's_valence_edge_eV": 0.43, "share_on_the_guest": 0.32}, "lowest_empty_level": {"over_the_film's_valence_edge_eV": 2.69, "share_on_the_guest": 0.5}, "film's_strain_energy_eV": 3.04}, "hops": [{"top_eV": 2.51, "neighbours_at_the_top_Å": "O 2.28, O 2.35, O 2.37, O 2.60", "next_site_eV": 1.24, "guest_moves_Å": 0.6, "film's_largest_move_Å": 2.7, "lesser_sites_passed": 1}, {"top_eV": 4.33, "neighbours_at_the_top_Å": "O 2.04, O 2.21, O 2.29, O 2.50, Al 2.67, Al 2.88", "next_site_eV": 2.89, "neighbours_there_Å": "O 2.13, O 2.19, O 2.46", "guest_moves_Å": 4.5, "film's_largest_move_Å": 1.3, "lesser_sites_passed": 1}, {"top_eV": 4.49, "neighbours_at_the_top_Å": "O 2.09, O 2.16, O 2.49, O 2.56, Al 2.86", "next_site_eV": 2.73, "neighbours_there_Å": "O 2.05, O 2.29, O 2.40, Al 2.93", "guest_moves_Å": 0.7, "film's_largest_move_Å": 3.0, "lesser_sites_passed": 2}, {"top_eV": 3.4, "next_site_eV": 2.66, "neighbours_there_Å": "O 2.20, O 2.30, O 2.30, O 2.47, Al 2.74", "guest_moves_Å": 3.6, "film's_largest_move_Å": 1.0, "lesser_sites_passed": 4}, {"top_eV": 4.76, "neighbours_at_the_top_Å": "O 2.10, O 2.22, O 2.23, O 2.33", "next_site_eV": 1.18, "neighbours_there_Å": "O 2.25, O 2.27, O 2.27, O 2.40, Al 3.10", "guest_moves_Å": 5.6, "film's_largest_move_Å": 0.4}, {"top_eV": 3.09, "neighbours_at_the_top_Å": "O 2.11, O 2.19, O 2.47, Al 2.80", "next_site_eV": 3.09, "guest_moves_Å": 1.3, "film's_largest_move_Å": 1.5, "lesser_sites_passed": 1}], "film's_bonds_changed_at_the_end": {"broken": {"Al–O": 6}, "made": {"Al–O": 7}}, "lasting_change_in_the_film_eV": 1.11}}, "cell 3": {"search": "8 paths that a learned potential proposed, 484 pulls and 21 bands met 194 sites and 47 converged saddles, in 21,424 force calls, of which the last 5,058 gained little or nothing. It had gone on from a lower site that was found after it first ended.", "r²SCAN": {"lowest_site": {"film's_bonds_changed": {"broken": {"Al–O": 15}, "made": {"Al–O": 20}}, "neighbours_Å": "O 2.12, O 2.16, O 2.19, O 2.52", "guest's_Bader_charge_e": 1.43, "cell's_moment_μB": 0, "highest_filled_level": {"over_the_film's_valence_edge_eV": 0.48, "share_on_the_guest": 0.37}, "film's_strain_energy_eV": 3.08}, "highest_top": {"distance_from_the_lowest_site_Å": 8.7, "film's_bonds_changed_since_then": {"broken": {"Al–O": 15}, "made": {"Al–O": 9}}, "neighbours_Å": "O 2.11, O 2.15, Al 2.59", "guest's_Bader_charge_e": 1.39, "cell's_moment_μB": 0, "lowest_empty_level": {"over_the_film's_valence_edge_eV": 3.63, "share_on_the_guest": 0.5}, "film's_strain_energy_eV": 4.53}, "hops": [{"top_eV": 2.2, "neighbours_at_the_top_Å": "O 1.97, O 2.05, O 2.56, Al 2.72", "next_site_eV": 0.08, "neighbours_there_Å": "O 2.11, O 2.15, O 2.18, O 2.48, Al 2.77", "guest_moves_Å": 0.0, "film's_largest_move_Å": 0.7, "lesser_sites_passed": 5}, {"top_eV": 2.38, "top_is": "the highest point of a pull or a band, as no saddle converged", "neighbours_at_the_top_Å": "O 2.22, O 2.26, O 2.33, O 2.39, O 2.56, O 2.61", "next_site_eV": 0.52, "neighbours_there_Å": "O 2.04, O 2.19, O 2.21, O 2.47", "guest_moves_Å": 0.1, "film's_largest_move_Å": 1.0, "lesser_sites_passed": 1}, {"top_eV": 3.69, "top_is": "the highest point of a pull or a band, as no saddle converged", "neighbours_at_the_top_Å": "O 2.00, O 2.13, Al 2.81, Al 2.90", "next_site_eV": 1.72, "neighbours_there_Å": "O 1.99, O 2.09, O 2.33, Al 2.66", "guest_moves_Å": 2.1, "film's_largest_move_Å": 1.2, "lesser_sites_passed": 1}, {"top_eV": 4.24, "neighbours_at_the_top_Å": "O 2.02, O 2.21, O 2.53", "next_site_eV": 2.06, "neighbours_there_Å": "O 2.08, O 2.23, O 2.30, O 2.31", "guest_moves_Å": 5.4, "film's_largest_move_Å": 1.3, "lesser_sites_passed": 4}, {"top_eV": 3.99, "top_is": "the highest point of a pull or a band, as no saddle converged", "neighbours_at_the_top_Å": "O 1.96, O 2.15, O 2.41, Al 2.62, O 2.64", "next_site_eV": 0.87, "neighbours_there_Å": "O 2.08, O 2.16, O 2.32, O 2.37", "guest_moves_Å": 0.1, "film's_largest_move_Å": 1.1, "lesser_sites_passed": 1}, {"top_eV": 4.26, "neighbours_at_the_top_Å": "O 2.11, O 2.15, Al 2.59", "next_site_eV": 0.71, "neighbours_there_Å": "O 2.10, O 2.16, O 2.24, O 2.43, Al 2.98", "guest_moves_Å": 4.1, "film's_largest_move_Å": 1.1}], "film's_bonds_changed_at_the_end": {"broken": {"Al–O": 10}, "made": {"Al–O": 8}}, "lasting_change_in_the_film_eV": 0.19}}}, "doubts": ["Some of these results are doubtful; see the notes after them."], "notes_on_the_results": {"doubts": ["In cell 1 the guest leaves the film damaged, so a lower way probably exists, which may be a collective one."]}, "run_times": ["further relaxations at one charge, in r²SCAN at the searches' cutoff, in our DFT code, 4 runs (111 atoms): 445 to 676 s each on 8 vCPUs (AMD EPYC).", "a stretch of the search for hops, in r²SCAN at the searches' cutoff, in our DFT code, 14 runs (111 atoms): 1,546 to 7,353 s each on 8 vCPUs (AMD EPYC, Intel Xeon).", "searches for saddles and their ends with a learned potential, and not DFT, 14 runs (111 atoms): 204 to 821 s each on one shared H100.", "saddles from proposed paths, in r²SCAN at the searches' cutoff, in our DFT code, 4 runs (111 atoms): 1,647 to 2,176 s each on 8 vCPUs (AMD EPYC, Intel Xeon).", "bands that could complete a lower chain, in r²SCAN at the searches' cutoff, in our DFT code, 4 runs (111 atoms): 35 to 54 s each on one H100.", "single points in r²SCAN, with the search for lower states, in our DFT code, 19 runs (110 to 111 atoms): 30 to 275 s each on 8 vCPUs (AMD EPYC, AMD EPYC 9755, Intel Xeon).", "single points in r²SCAN, then r²SCAN+rVV10, then PBEsol, with the search for lower states, in our DFT code, 10 runs (111 atoms): 62 to 97 s each on 8 vCPUs (AMD EPYC, AMD EPYC 9755, Intel Xeon).", "single points in HSE06, then DD-PBE0, with the search for lower states, in our DFT code, 6 runs (111 atoms): 12 to 26 s each on one H200.", "single points in HSE06, then DD-PBE0, with the search for lower states, in our DFT code (111 atoms): 154 s on 16 vCPUs (AMD EPYC).", "relaxations of the film with the guest taken out, in r²SCAN at the searches' cutoff, in our DFT code, 7 runs (110 atoms): 98 to 344 s each on 4 vCPUs (AMD EPYC, AMD EPYC 9755).", "a stretch of the search for hops, in r²SCAN at the searches' cutoff, in our DFT code, 8 runs (111 atoms): 261 to 1,388 s each on one H100.", "saddles from proposed paths, in r²SCAN at the searches' cutoff, in our DFT code, 3 runs (111 atoms): 48 to 186 s each on one H100.", "single points in HSE06, then DD-PBE0, with the search for lower states, in our DFT code, 3 runs (111 atoms): 13 to 23 s each on one H100."]}